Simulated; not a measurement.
{"formula": "Pd5PtAg4", "space_group": "P4/mmm", "property": "orbital make-up of the electronic states", "method": {"name": "r²SCAN, with Löwdin's projections of the states", "program": "our DFT code", "known_error": "In our tests on 61 crystals, our DFT code and VASP agreed within 0.05 eV on a centre and 1 point on a share nine times in ten, but another choice of orbitals often changes a share by 10 to 60% of itself, and typically moves a centre by 0.1 eV, or by 0.3 for an early metal's d and 0.7 for a metal's p."}, "notes": ["Our DFT code projects the states on free atoms' orbitals, made orthogonal by Löwdin's method, and our own script averages over energy, so counts and shares are approximate.", "A shell's centre is the mean energy of the middle 80% of its filled states, over all its element's atoms, and its marks are the means around their 10% and 90% points. Its count includes its share of the bonds, so a formally empty shell has one too.", "Energies are from the Fermi level, and states are counted down to −12 eV. A shell may have gaps between its marks, so its centre is a mean and needn't be a level. Weight in a distant band can pull a mark far out, and the centre too.", "Densities of states are of both spins, and are converged to about 5%, except beside narrow peaks and in dips. Those at the Fermi level are averaged over about 0.1 eV, so beside a steep edge they take in its tail.", "The rest of the states lies in shells that aren't named, such as most elements' outer s, or in no orbital, as between the atoms. Most metals' empty p shells aren't projected on, so their neighbours' counts and shares take in part of that weight.", "These states are calculated without spin–orbit coupling, which would split Pt 5d.", "The remaining notes are on the crystal's structure and ground state.", "The magnetic orders were compared without spin–orbit coupling, which is strong on Pt, and can change which is lowest."], "caution": "The crystal's structure or ground state is in some doubt; see the notes after the results.", "values": {"filled_shells": {"Pd 4d": {"electrons_per_atom": 9.4, "centre_eV": -2.18, "lower_mark_eV": -4.7, "upper_mark_eV": -0.6}, "Pt 5d": {"electrons_per_atom": 9.0, "centre_eV": -3.05, "lower_mark_eV": -5.3, "upper_mark_eV": -0.5}, "Ag 4d": {"electrons_per_atom": 9.8, "centre_eV": -4.32, "lower_mark_eV": -5.5, "upper_mark_eV": -2.2}}, "states_at_the_fermi_level_per_eV_per_atom": 0.57, "mean_states_per_eV_per_atom_in_ranges_from_the_fermi_level": {"−1.5 to 0 eV": 1.48, "−0.3 to 0 eV": 0.69, "0 to 0.3 eV": 0.55, "0 to 1.5 eV": 0.33}, "shares_at_the_fermi_level_percent": {"Pd 4d": 54, "Pt 5d": 22, "Ag 4d": 5, "the rest": 19}, "states_at_the_fermi_level_per_eV_per_atom_of_its_element": {"Pd 4d": 0.62, "Pt 5d": 1.27, "Ag 4d": 0.064}}, "structure": {"cell": {"a": 2.806, "c": 20.079}, "sites": [["Pd", "1a", 0, 0, 0], ["Pd", "2g", 0, 0, 0.2017], ["Pd", "2g", 0, 0, 0.4041], ["Pt", "1d", 0.5, 0.5, 0.5], ["Ag", "2h", 0.5, 0.5, 0.1009], ["Ag", "2h", 0.5, 0.5, 0.3024]], "relaxed_in": "r²SCAN", "starting_structure": "a calculated one from the Alexandria database"}, "ground_state": {"method": "r²SCAN", "program": "our DFT code", "energy_above_hull_meV_per_atom": 22, "magnetic_order": "ferromagnetic", "kind_of_order_is_decided_in_this_method": false}, "notes_on_the_results": {"notes": ["Within 1.5 eV of the Fermi level the density of states, per eV and atom and averaged over about 0.1 eV, is highest (2.03) at −0.75 eV. Within 1.5 eV of the Fermi level it is lowest (0.23) at the upper end of that range.", "The remaining notes are on the crystal's structure and ground state.", "The magnetic order is undecided, since the lowest states are too close to rank with confidence. DFT often gives a metal weak moments that the real one lacks, so this one's may not be real.", "Spin–orbit coupling takes the ground state's largest spin moment from 0.37 to 0.21 μB."]}, "run_times": {"this_property": ["Our DFT code, r²SCAN single point with density of states (10 atoms, 507 k-points, 2,116-point k-mesh for the density of states, spin-polarised): 46 s on 16 vCPUs (AMD EPYC)."]}}